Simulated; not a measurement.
{"formula": "PrN", "space_group": "Fm-3m", "property": "electronic permittivity and Born charges", "method": {"name": "HSE06 perturbation theory, with the ions held, on the structure from r²SCAN", "program": "our DFT code", "known_error": "In our tests of HSE06 on 19 crystals without moments, the electronic permittivity was typically 2% from the measured one, and at worst 35% too low, but no tested crystal had 4f in the core."}, "notes": ["The indices and the reflectance, at normal incidence, hold well below the gap and above the vibrations, and the polarisability is by Clausius and Mossotti's relation.", "The remaining notes are on the crystal's structure and ground state.", "Pr is calculated as trivalent, with its 4f electrons held in the core, so their moment and levels are left out. Its PAW file is pslibrary's, regenerated with an added f projector that was set by agreement with VASP."], "caution": "Some of these results are doubtful; see the notes after them.", "structure": {"cell": {"a": 5.216}, "sites": [["Pr", "4a", 0, 0, 0], ["N", "4b", 0.5, 0.5, 0.5]], "relaxed_in": "r²SCAN", "starting_structure": "a measured one from the Crystallography Open Database"}, "values": {"electronic_permittivity": 11.8, "refractive_index": 3.43, "principal_refractive_indices": [3.434, 3.434, 3.434], "birefringence": 0.0, "reflectance_below_the_gap": 0.301, "electronic_polarisability_Å3_per_formula_unit": 6.63, "electronic_permittivity_tensor": [[11.8, 0, 0], [0, 11.8, 0], [0, 0, 11.8]], "born_charges_e": [{"site": "Pr", "mean": 5.02}, {"site": "N", "mean": -5.02}]}, "ground_state": {"method": "r²SCAN", "program": "our DFT code", "energy_above_hull_meV_per_atom": 0, "magnetic_order_without_4f_moments": "none"}, "notes_on_the_results": {"notes": ["Where the gap without exact exchange is narrow or closed, as it is here, HSE06's electronic permittivity can be far off.", "The structure's stability wasn't tested in HSE06. In r²SCAN a vibration at Γ is imaginary, at 210i cm⁻¹.", "The remaining notes are on the crystal's structure and ground state.", "In r²SCAN, a gap as narrow as this crystal's is often half the real one, or less."]}, "run_times": {"this_property": ["Our DFT code, HSE06 single point (2 atoms, 6×6×6 k-mesh): 7 s on 16 vCPUs (Intel Xeon).", "Our DFT code, HSE06 DFPT permittivity and Born charges with their ground state (2 atoms, 6×6×6 k-mesh, 8×8×8 non-uniform k-mesh for the field's response in a reduced basis, 4×4×4 k-mesh for the exact exchange in that response): 40 s on 16 vCPUs (AMD EPYC).", "Together these used 13 vCPU-minutes."]}}